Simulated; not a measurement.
{"formula": "MgRuP", "space_group": "P-62m", "property": "electric field gradients and quadrupole couplings", "method": {"name": "r²SCAN", "program": "dft", "known_error": "In our tests on 74 crystals, 83 quadrupole couplings of various elements lay typically 10% from the measured ones, and within 25% four times in five, though small ones can be far off."}, "notes": ["The gradients are for atoms at rest. Vzz is the tensor's principal value of largest size. A coupling is the size of eQVzz/h, for the isotope's tabulated quadrupole moment Q (Stone, IAEA, INDC(NDS)-0833, 2021). A site's number counts its element's sites in the structure's order."], "caution": "Some of these results are doubtful; see the notes after them.", "values": {"sites": {"Mg": {"Vzz_1e21_V_per_m2": -0.67, "asymmetry": 0.78, "Vzz_axis": "at right angles to c (towards a neighbouring P)", "isotope": "25Mg", "quadrupole_coupling_size_MHz": 3.21, "highest_NQR_line_MHz": 0.881}, "Ru": {"Vzz_1e21_V_per_m2": 8.87, "asymmetry": 0.44, "isotope": "101Ru", "quadrupole_coupling_size_MHz": 98.7, "highest_NQR_line_MHz": 28.6}, "P1": {"Vzz_1e21_V_per_m2": -2.68, "asymmetry": 0.0}, "P2": {"Vzz_1e21_V_per_m2": -0.01}}}, "structure": {"cell": {"a": 6.53, "c": 3.447}, "sites": [["Mg", "3f", 0.4015, 0, 0], ["Ru", "3g", 0.7489, 0, 0.5], ["P", "1a", 0, 0, 0], ["P", "2d", "1/3", "2/3", 0.5]], "relaxed_in": "r²SCAN", "starting_structure": "a calculated one from the Alexandria database"}, "ground_state": {"method": "r²SCAN", "program": "dft", "energy_above_hull_meV_per_atom": 43, "magnetic_order": "none"}, "notes_on_the_results": {"notes": ["At Ru, P1 and P2, a coarser mesh of k-points may change the gradient by up to a quarter, or by 0.04 × 10²¹ V/m² where it is small.", "At P2 the asymmetry comes out as 0.00. Only Vzz is given as a value, and it shows only that the gradient is near zero, since in a metal so small a one may be mostly the k-mesh's noise.", "The remaining notes are on the crystal's structure and ground state.", "The crystal lies 43 meV per atom above another structure of this formula, one from OQMD in space group Pnma."]}, "run_times": {"this_property": ["r²SCAN single point with electric field gradients (9 atoms, 4,056 k-points): 30 s on 16 vCPUs (Intel Xeon).", "r²SCAN single point with electric field gradients (9 atoms, 1,800 k-points): 73 s on 4 vCPUs (Intel Xeon).", "Together these used 13 vCPU-minutes."]}}